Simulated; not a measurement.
{"formula": "Pb", "space_group": "Fm-3m", "property": "the elastic constants, and the bulk, shear and Young's moduli, in a hybrid", "method": {"name": "small strains in a hybrid, starting from the crystal as relaxed in HSEsol", "program": "dft", "run_in": "HSEsol", "as_run": ["The DFT code strained the relaxed crystal in HSEsol. Its stresses are corrected for a coarse k-mesh by runs of r²SCAN. r²SCAN has next to no gap there, so that correction is rough."], "in_general": "The crystal is strained slightly along each independent direction, in the hybrid that relaxed it and its own magnetic order. Each cell's atoms are relaxed on a coarse k-mesh, and r²SCAN's change of stress on a fine one corrects for that, except in a magnetic or correlated insulator, or where a strain nearly closes r²SCAN's gap. The moduli are Hill's means at 0 K. The DFT code relaxes the crystal and each strained cell's atoms, and gives the stresses. Our own scripts combine them and fit the constants.", "caveats": ["Those differ slightly, which adds to the error of any difference between the runs, and can by itself fail a check."]}, "caution": "Some of these results are doubtful; see the notes after them.", "values": {"bulk_modulus_in_GPa": 51, "shear_modulus_in_GPa": 14, "Young's_modulus_in_GPa": 39}, "structure": {"cell": {"a": 4.915}, "sites": [["Pb", "4a", 0, 0, 0]], "relaxed_in": "HSEsol", "starting_structure": "a measured one from the Crystallography Open Database"}, "notes_on_the_results": {"notes": ["The DFT code strained the relaxed crystal in HSEsol. Its stresses are corrected for a coarse k-mesh by runs of r²SCAN. r²SCAN has next to no gap there, so that correction is rough.", "Elastic constants in GPa (atoms relaxed under strains of about 2%): C₁₁ = 60.9, C₁₂ = 46.1, C₄₄ = 22.0.", "A polycrystal, by Hill's mean: bulk modulus 51.0 GPa, shear modulus 14.3 GPa, Young's modulus 39.1 GPa, Poisson's ratio 0.37.", "With 2,000 k-points on the coarse mesh in place of 1,331, the bulk and shear moduli are 50.8 and 12.4 GPa, and single strains' stiffnesses move by up to 14%.", "Held at the hybrid's lattice and not its own, and with its atoms relaxed, r²SCAN gives a bulk modulus of 55.8 GPa and a shear modulus of 13.0 GPa."], "on_the_method": {"caveats": ["With 2,000 k-points on the coarse mesh in place of 1,331, the bulk and shear moduli are 50.8 and 12.4 GPa, and single strains' stiffnesses move by up to 14%."]}}, "run_times": {"this_calculation": ["r²SCAN relaxation in a fixed cell for the elastic constants (1 atom, 24×24×24 k-mesh, 1 step): 6 s on 4 vCPUs (AMD EPYC).", "r²SCAN relaxation in a fixed cell for the elastic constants, 2 runs (1 atom, 24×24×24 k-mesh, 1 step): 6 to 9 s each on 16 vCPUs (AMD EPYC).", "HSEsol relaxation in a fixed cell for the elastic constants, 2 runs (1 atom, 11×11×11 k-mesh, 1 step): 22 to 33 s each on 16 vCPUs (AMD EPYC).", "r²SCAN single point for the elastic constants, 4 runs (1 atom): from 4 s (11×11×11 k-mesh) to 5 s (2,000 k-points) on 4 vCPUs (AMD EPYC), summing to 19 s.", "r²SCAN single point for the elastic constants, 2 runs (1 atom, 24×24×24 k-mesh): 12 s each on 4 vCPUs (AMD EPYC).", "HSEsol single point for the elastic constants, 2 runs (1 atom, 2,000 k-points): 33 to 55 s each on 16 vCPUs (AMD EPYC).", "Together these used 45 vCPU-minutes."]}}